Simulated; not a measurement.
{"formula": "PaI3Br", "space_group": "C2/m", "property": "refractive index and optical absorption", "method": {"name": "r²SCAN+rVV10 by independent particles, moved to HSE06's gap, without excitons, local fields, phonons or spin–orbit coupling", "program": "dft", "known_error": "We have no test on magnets, and in our tests on 54 other crystals with direct gaps over 1.2 eV, it missed the refractive index measured below the gap by 3% on average."}, "notes": ["Spin–orbit coupling, which is left out, splits a partly filled f shell, and may change the gap and this spectrum markedly.", "The onsets share the error of HSE06's gap. We have no test on such magnets, and in our tests on four magnetic dioxides of actinides HSE06 missed the measured gap by 0.3 eV on average.", "The remaining notes are on the crystal's structure and ground state.", "Few compounds of Pa have been made, so a missing competing phase is likelier than usual.", "A partly filled 5f shell has several states in r²SCAN, and a calculation can end in one that is up to 0.1 eV per atom above the lowest, with another gap and another ranking of the magnetic orders. An order of the 5f electrons can distort a crystal far more here than it really does: in our tests it strained a cubic one by 3.5%.", "r²SCAN puts the filled 5f levels of protactinium too high and the empty ones too low, so the real gap may be much wider than r²SCAN's, as it was by 1.5 to 2 eV in our tests of three dioxides.", "With spin–orbit coupling a gap in r²SCAN+rVV10 is usually too narrow, so it needn't be nearer the real one than the gap without.", "r²SCAN+rVV10 can choose the wrong magnetic order, or give one to a crystal that really has none."], "caution": "Some of these results are doubtful; see the notes after them.", "values": {"refractive_index_at_long_wavelengths": 1.98, "electronic_permittivity": 3.93, "refractive_index_at_589_nm": 2.04, "refractive_index_at_589_nm_by_polarisation": {"at 7° from c": 1.94, "along b": 2.01, "nearly perpendicular to the bc plane": 2.18}, "birefringence_at_long_wavelengths": 0.206, "birefringence_at_589_nm": 0.238, "abbe_number": 22, "onset_of_direct_absorption_at_1_per_μm_eV": 3.18, "onset_above_band_gap_eV": 0.42, "onset_of_direct_absorption_at_10_per_μm_eV": 4.47, "direct_absorption_at_589_nm_per_μm": 0, "efficiency_of_an_ideal_solar_cell_0.5_μm_thick_by_direct_absorption_percent": 1.4}, "structure": {"cell": {"a": 13.63, "b": 8.849, "c": 9.77, "beta": 133.15}, "sites": [["Pa", "4e", 0.25, 0.25, 0], ["I", "4i", 0.2172, 0, 0.1882], ["I", "8j", 0.042, 0.2524, 0.3182], ["Br", "4i", 0.2747, 0, 0.8339]], "relaxed_in": "r²SCAN+rVV10", "starting_structure": "a calculated one from the Alexandria database"}, "ground_state": {"method": "r²SCAN+rVV10", "program": "dft", "energy_above_hull_meV_per_atom": 47, "magnetic_order": "antiferromagnetic"}, "notes_on_the_results": {"notes": ["Every transition is moved up by 1.89 eV, which makes the least direct gap 2.76 eV, as in HSE06. That is also its band gap, to within 0.02 eV.", "The transition across r²SCAN+rVV10's least direct gap is forbidden or nearly so: its Kane energy 2|p|²/m is under 0.01 eV. No transition at that point up to 3.0 eV higher has a mean Kane energy of 1 eV.", "Direct absorption that is under 1 per μm, but can still matter in a thick piece, begins at the least direct gap of 2.76 eV.", "Some polarisation reaches 1 per μm at 3.15 eV, but from 3.37 to 3.60 eV none does, and only at 4.16 eV do they all. The first polarisation lies nearly perpendicular to the bc plane and the last along b, 90° apart. In between, the strongest absorption falls back to 0.05 per μm, at 3.42 eV.", "Up to 10 eV, the mean ε₂, smoothed by 0.1 eV, has peaks of 5.7 at 6.4 eV, 3.5 at 7.9 eV and 6.0 at 9.6 eV.", "Sunlight (AM1.5G) offers 3.5 mA/cm² above the band gap of 2.75 eV, of which a film 500 nm thick on a mirror, with no reflection at its front, absorbs 0.6. With only the radiative loss of a perfect absorber with that gap, a film's efficiency would be 1.4%. That is as uncertain as the absorption near the edge.", "The shift exceeds the gap that it corrects, so the strength of the absorption near the edge is uncertain. Where that absorption is strong, the index is uncertain too, even at long wavelengths. In a magnet one shift for all transitions is crude, and those within an ion's own shell, which colour many such crystals, are missing. Local fields would lower the index and the absorption most for light polarised perpendicular to its chains. With Pa, spin–orbit coupling could lower the edge by anything from almost nothing to about 1.2 eV, and no value from this spectrum is corrected for that. If p, d or f levels of Pa and I form a band edge, spin–orbit coupling mixes them, which can brighten a weak or forbidden transition, though not one that parity forbids, and can shrink the spread between polarisations. r²SCAN+rVV10 misplaces the f levels of Pa, so the transitions from or to them are unreliable.", "A weaker band lies below the main absorption, and the onset at 1 per μm may be either's.", "The remaining notes are on the crystal's structure and ground state.", "The crystal's relaxation began in space group Imma with 10 atoms in the primitive cell, and didn't keep that symmetry.", "The ground state's moments on protactinium are the spins alone, without the orbital moments that spin–orbit coupling brings. The real moments on protactinium, and their order, may be quite different, or they may vanish.", "The ground state's band edges weren't searched for again with spin–orbit coupling, so its gap with that may be too wide."]}, "run_times": {"this_property": ["HSE06 single point with band energies, 2 runs (20 atoms, 9 k-points, bands at 7 k-points, spin-polarised): 13 to 50 min each on 32 vCPUs (Intel Xeon).", "PBEsol+U single point, 2 runs (20 atoms, 4 k-points, spin-polarised): 33 s to 1.9 min each on 4 vCPUs (Intel Xeon).", "PBEsol+U search for the lowest filling of the orbitals (20 atoms, 4 k-points, spin-polarised, light settings): 5.5 min on 4 vCPUs (Intel Xeon).", "r²SCAN+rVV10 single point with independent-particle optics, 2 runs (20 atoms, 48 k-points, spin-polarised): 6.1 min (1 k-point for the optics, 85 empty bands) and 32 min (190 empty bands, k·p interpolation between the k-points) on 16 vCPUs (AMD EPYC).", "Together these used 44 vCPU-hours."]}}